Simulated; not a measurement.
{"property": "hyperfine couplings of a paramagnetic defect, as ESR and ENDOR would see them", "host": "monoclinic HfO₂", "formula": "HfO2", "defect": "Lu on a site of Hf next to Nb on a site of Hf", "symbol": "Lu_Hf–Nb_Hf", "charge": 1, "spin_S": "1/2", "method": "Every coupling is calculated by DFT, and not measured, in the plane-wave PAW program VASP 6.6.1 (a patched build), with the tensors as in Szász, Hornos, Marsman and Gali (Phys. Rev. B 88, 075202). Each is under its method's name: the screened hybrid HSE06; DD-PBE0, an unscreened hybrid with a share of 1/ε∞ = 0.22 of exact exchange (with ε∞ from r²SCAN in our DFT code); the meta-GGA r²SCAN; or the GGA PBEsol. With less exact exchange a trapped carrier tends to spread further. The cell has 144 sites, on r²SCAN's lattice from our DFT code, with the Γ point alone, a cutoff of 400 eV and the PAW files Hf_sv, Lu, Nb_sv and O. The starting structure and the spin came from an earlier search over sites, shapes and spins, in r²SCAN and HSE06 in our DFT code. HSE06 relaxed it at that spin, aiming at forces under 0.05 eV/Å. Each method was then made self-consistent at that one structure and spin, from HSE06's orbitals. The contact term includes VASP's perturbative term for the core's polarisation at Nb and O, which VASP finds with a GGA's potential in every method. It leaves out the frozen core's polarisation at Hf and Lu. No quadrupole coupling is given for Lu and Hf, as the field gradient there depends too much on the PAW file or on spin–orbit coupling. The calculation is scalar-relativistic, with no spin–orbit coupling, and so has no g shift and no orbital term. It has no vibrations either. Nuclear spins, moments and abundances are from EasySpin's table, after Stone (IAEA INDC(NDS)-0658 and 0650).", "lab_check": "For nuclei other than transition-metal guests' own, the method passed its check against 73 measured couplings of 45 centres: HSE06's median error in a coupling's size was 7%, with 65 within 30%. DD-PBE0's was 7%, r²SCAN's 10% and PBEsol's 19%. HSE06's median error in 16 measured quadrupole couplings' sizes was 8%, and 58 of 71 centres had the point group of their source's model. Signs weren't checked, and many of the measured values were read from abstracts or from others' tables. Another 8 measured centres have no finished calculation.", "known_error": "In tests in HSE06 on a few centres, the largest coupling of the atom with the most spin changed by up to 7% in a cell twice as large (5 centres, in SiC, AlN, Si₃N₄ and HfO₂), by up to 3% with a higher cutoff and finer grids (9 centres), and by under 1% when relaxed further (10). In the first two of those tests, weaker couplings changed by up to 11% and 6%. All of those were at the Γ point. For five more centres in smaller cells of InGaZnO₄, In₂O₃ and ZnO, three of them at a mean-value point, the higher cutoff and finer grids changed none by over 4%. In narrower gaps the spin reaches further, and the errors are larger: for Se⁺ in Si, in PBEsol, 512 sites on a mesh changed the nearest Si's coupling by about 20%, and a weaker one by over a factor of two. Each PAW file was tested on a few small radicals or free ions, against all-electron X2C in PySCF in the same functional, with the coupling's operator by our own code. Each isotope below has VASP's error in a for the worst test with s-like spin, and for the worst with pure p or d spin, whose a comes from polarisation alone, where there was such a test. Those errors are percentages of the all-electron HSE06 value, and a positive one lies on the side away from zero. With p or d spin, much of r²SCAN's and PBEsol's difference from HSE06 in a is this error in the core's treatment, so b and the atoms' spins compare the functionals more fairly. The field gradients weren't tested in that way. Quadrupole couplings of B, Zn, Ga, Ge and In may be somewhat off. Searching 61 defects again, with three times the random moves, found a lower state at 7 of their 183 stable charges (4%).", "definitions": "Couplings are for H = S·A·I, with the state's whole spin S, and include the sign of the isotope's magnetic moment. The isotropic part a is the contact term. The axial part b is half of the dipolar principal value of largest size, so an axial tensor has a + 2b along its axis and a − b across it. At g = 2, 28.0 MHz splits a line by 1 mT. Vzz is the electric field gradient's principal value of largest size, and η is |Vxx − Vyy|/|Vzz|. In the methods other than HSE06, b and Vzz are from the principal values whose axes lie nearest to HSE06's. An atom's spin is the net spin, in electrons, of all the space that is nearer to it than to any other atom, so a vacancy's is shared among its neighbours. The parts by angular momentum are those within its PAW sphere, which misses much of a diffuse orbital and can take in some of a neighbour's. Places are in Å from the defect's middle. They and the axes are in the Cartesian frame of the primitive cell below. A small v is a vacancy.", "structure_in_HSE06": {"in_words": "One Nb lies on a 7-fold site of Hf, with 7 O at 1.89 to 2.25 Å. One Lu lies on a 7-fold site of Hf, with 7 O at 2.15 to 2.33 Å. Those two atoms are 3.96 Å apart.", "atoms_as_element_x_y_z_spin": ["Nb 1.43 1.35 -0.20 0.00", "Lu -1.43 -1.35 0.20 0.00", "O -0.14 0.33 -0.44 0.02", "O 0.33 2.79 0.46 0.00", "O 0.76 1.94 -2.05 0.00", "O 2.98 2.40 -1.13 0.00", "O 2.08 -0.11 1.16 0.01", "O 0.40 -2.40 0.58 0.00", "O -2.14 -2.83 -1.25 0.00", "O 2.56 2.33 1.41 0.00", "O 2.52 -0.21 -1.40 0.00", "O -2.56 -2.86 1.47 0.01", "O -3.00 -0.11 1.30 0.01", "O -2.55 -0.20 -1.44 0.00", "O -0.59 -0.57 2.23 0.81"]}, "spin_on_all_atoms_by_element": {"HSE06": {"Hf": -0.03, "Lu": 0.0, "Nb": 0.0, "O": 1.04}, "DD-PBE0": {"Hf": -0.03, "Lu": 0.0, "Nb": 0.0, "O": 1.04}, "r²SCAN": {"Hf": -0.04, "Lu": 0.0, "Nb": 0.0, "O": 1.04}, "PBEsol": {"Hf": -0.04, "Lu": 0.01, "Nb": 0.0, "O": 1.04}}, "isotopes": {"¹⁷⁵Lu": {"I": "7/2", "γ/2π_MHz/T": 4.862, "Q_barn": 3.49, "natural_abundance_percent": 97.41, "tests_on_radicals": {"with pure d spin": "none", "with s-like spin": {"all_electron_a_in_HSE06_MHz": 5765, "VASP's_error_percent": {"HSE06": 9, "r²SCAN": 11, "PBEsol": 10}}, "VASP's_error_in_b_in_HSE06_percent": 13}}, "⁹³Nb": {"I": "9/2", "γ/2π_MHz/T": 10.452, "Q_barn": -0.32, "natural_abundance_percent": 100.0, "tests_on_radicals": {"with pure d spin": {"all_electron_a_in_HSE06_MHz": -672, "VASP's_error_percent": {"HSE06": -18, "r²SCAN": -32, "PBEsol": -20}}}}, "¹⁷O": {"I": "5/2", "γ/2π_MHz/T": -5.774, "Q_barn": -0.0256, "natural_abundance_percent": 0.038, "tests_on_radicals": {"with s-like spin": {"all_electron_a_in_HSE06_MHz": -275, "VASP's_error_percent": {"HSE06": 3, "r²SCAN": 15, "PBEsol": 6}}, "with pure p spin": {"all_electron_a_in_HSE06_MHz": -58.8, "VASP's_error_percent": {"HSE06": 5, "r²SCAN": 69, "PBEsol": 19}}, "VASP's_error_in_b_in_HSE06_percent": 2}}, "¹⁷⁷Hf": {"I": "7/2", "γ/2π_MHz/T": 1.728, "Q_barn": 3.37, "natural_abundance_percent": 18.6, "tests_on_radicals": {"with pure d spin": "none", "with s-like spin": {"all_electron_a_in_HSE06_MHz": 511, "VASP's_error_percent": {"HSE06": 10, "r²SCAN": 10, "PBEsol": 12}}, "VASP's_error_in_b_in_HSE06_percent": -7}}}, "about_the_shells": "No symmetry was imposed on the runs. The approximate point group has those of the crystal's operations that keep the nearby atoms within 0.07 Å (0.2 Å in a flexible network, if its bonds match), and the main spins and their couplings within 15%, in HSE06 or on a mesh if one was run. Spins and tensors are averaged over it, since the supercell and its k-point often have less symmetry than the defect. Where they split like nuclei by more than that, the group found is too low. A shell is the nuclei of one element that lie about as far from the defect's middle and whose principal values match within about 5% of the largest, by symmetry or by chance. Its values are their mean, and its place, neighbours and axis are those of one of them. Only the defect's own atoms, those with the most spin and the most strongly coupled are given, and none that lies nearly as close to the defect's image in the next cell. The values are for one frozen structure, whose spin can be gathered on fewer atoms than ESR finds. A real centre that hops or tunnels between like distortions shows their average, and one on another of the host's sites may differ.", "approximate_point_group": "C1", "shells": [{"nucleus": "¹⁷⁵Lu", "count": 1, "role": "the defect's own", "place_Å": "-1.43 -1.35 0.20", "from_the_nearest_atom_with_the_most_spin_Å": 2.33, "neighbours": "7 O at 2.15 to 2.33 Å", "spin_on_each_atom": {"HSE06": -0.003, "DD-PBE0": -0.002, "r²SCAN": 0.004, "PBEsol": 0.005}, "spin_in_its_sphere_in_HSE06": {"s": -0.001, "p": -0.001, "d": -0.006, "f": 0.002}, "isotropic_a_MHz": {"HSE06": -22.7, "DD-PBE0": -22.0, "r²SCAN": -15.2, "PBEsol": -13.9}, "axial_b_MHz": {"HSE06": -0.86, "DD-PBE0": -0.77, "r²SCAN": 0.37, "PBEsol": 0.89}, "principal_values_in_HSE06_MHz": [-24.4, -22.4, -21.3], "axis_of_b_in_HSE06": "0.31 0.66 0.68"}, {"nucleus": "⁹³Nb", "count": 1, "role": "the defect's own", "place_Å": "1.43 1.35 -0.20", "from_the_nearest_atom_with_the_most_spin_Å": 3.7, "neighbours": "7 O at 1.89 to 2.25 Å", "spin_on_each_atom": {"HSE06": -0.002, "DD-PBE0": -0.002, "r²SCAN": -0.003, "PBEsol": -0.003}, "spin_in_its_sphere_in_HSE06": {"d": -0.002}, "isotropic_a_MHz": {"HSE06": -1.92, "DD-PBE0": -2.03, "r²SCAN": -2.45, "PBEsol": -3.08}, "core's_part_of_a_in_HSE06_MHz": 0.08, "axial_b_MHz": {"HSE06": 0.36, "DD-PBE0": 0.35, "r²SCAN": 0.25, "PBEsol": 0.19}, "principal_values_in_HSE06_MHz": [-2.43, -2.13, -1.2], "axis_of_b_in_HSE06": "-0.54 -0.42 0.73", "quadrupole_coupling_eQVzz/h_MHz": {"HSE06": -67.6, "DD-PBE0": -67.5, "r²SCAN": -66.0, "PBEsol": -66.0}, "η_in_HSE06": 0.9}, {"nucleus": "¹⁷O", "count": 1, "role": "the one with the most spin in HSE06", "place_Å": "-0.59 -0.57 2.23", "neighbours": "2 Hf at 2.14 to 2.16 Å and 1 Lu at 2.33 Å", "spin_on_each_atom": {"HSE06": 0.806, "DD-PBE0": 0.784, "r²SCAN": 0.646, "PBEsol": 0.464}, "spin_in_its_sphere_in_HSE06": {"s": 0.011, "p": 0.642}, "isotropic_a_MHz": {"HSE06": -44.3, "DD-PBE0": -41.5, "r²SCAN": -76.8, "PBEsol": -17.2}, "core's_part_of_a_in_HSE06_MHz": 101, "axial_b_MHz": {"HSE06": -120, "DD-PBE0": -117, "r²SCAN": -97.3, "PBEsol": -67.7}, "principal_values_in_HSE06_MHz": [-283, 75.4, 74.9], "axis_of_b_in_HSE06": "0.52 0.74 -0.42", "quadrupole_coupling_eQVzz/h_MHz": {"HSE06": -14.4, "DD-PBE0": -14.0, "r²SCAN": -11.3, "PBEsol": -7.54}, "η_in_HSE06": 0.27}, {"nucleus": "¹⁷O", "count": 1, "place_Å": "-0.15 1.91 3.07", "from_the_nearest_atom_with_the_most_spin_Å": 2.65, "neighbours": "3 Hf at 2.06 to 2.16 Å", "spin_on_each_atom": {"HSE06": 0.071, "DD-PBE0": 0.077, "r²SCAN": 0.092, "PBEsol": 0.092}, "spin_in_its_sphere_in_HSE06": {"s": 0.002, "p": 0.064}, "isotropic_a_MHz": {"HSE06": -12.0, "DD-PBE0": -11.8, "r²SCAN": -15.7, "PBEsol": -7.13}, "core's_part_of_a_in_HSE06_MHz": 10.4, "axial_b_MHz": {"HSE06": -12.3, "DD-PBE0": -13.2, "r²SCAN": -15.2, "PBEsol": -14.3}, "principal_values_in_HSE06_MHz": [-36.6, 0.31, 0.17], "axis_of_b_in_HSE06": "-0.18 0.83 0.53", "quadrupole_coupling_eQVzz/h_MHz": {"HSE06": 1.05, "DD-PBE0": 1.09, "r²SCAN": 1.16, "PBEsol": 1.06}, "η_in_HSE06": 0.99}, {"nucleus": "¹⁷O", "count": 1, "place_Å": "-0.18 -3.12 3.14", "from_the_nearest_atom_with_the_most_spin_Å": 2.74, "neighbours": "3 Hf at 2.03 to 2.16 Å", "spin_on_each_atom": {"HSE06": 0.061, "DD-PBE0": 0.066, "r²SCAN": 0.082, "PBEsol": 0.086}, "spin_in_its_sphere_in_HSE06": {"s": 0.002, "p": 0.055}, "isotropic_a_MHz": {"HSE06": -10.3, "DD-PBE0": -9.96, "r²SCAN": -13.9, "PBEsol": -5.97}, "core's_part_of_a_in_HSE06_MHz": 8.99, "axial_b_MHz": {"HSE06": -10.7, "DD-PBE0": -11.4, "r²SCAN": -13.6, "PBEsol": -13.3}, "principal_values_in_HSE06_MHz": [-31.7, 0.56, 0.17], "axis_of_b_in_HSE06": "-0.43 0.90 0.00", "quadrupole_coupling_eQVzz/h_MHz": {"HSE06": -1.34, "DD-PBE0": -1.38, "r²SCAN": -1.45, "PBEsol": -1.28}, "η_in_HSE06": 0.76}, {"nucleus": "¹⁷⁷Hf", "count": 1, "place_Å": "1.16 -1.79 2.41", "from_the_nearest_atom_with_the_most_spin_Å": 2.14, "neighbours": "7 O at 2.03 to 2.29 Å", "spin_on_each_atom": {"HSE06": -0.014, "DD-PBE0": -0.014, "r²SCAN": -0.014, "PBEsol": -0.01}, "spin_in_its_sphere_in_HSE06": {"s": -0.001, "p": -0.001, "d": -0.014}, "isotropic_a_MHz": {"HSE06": -18.1, "DD-PBE0": -17.7, "r²SCAN": -16.9, "PBEsol": -12.4}, "axial_b_MHz": {"HSE06": -0.81, "DD-PBE0": -0.77, "r²SCAN": -0.66, "PBEsol": -0.39}, "principal_values_in_HSE06_MHz": [-19.8, -17.8, -16.8], "axis_of_b_in_HSE06": "0.82 -0.56 -0.09"}, {"nucleus": "¹⁷⁷Hf", "count": 1, "place_Å": "-1.97 0.96 2.90", "from_the_nearest_atom_with_the_most_spin_Å": 2.16, "neighbours": "7 O at 2.06 to 2.18 Å", "spin_on_each_atom": {"HSE06": -0.013, "DD-PBE0": -0.013, "r²SCAN": -0.014, "PBEsol": -0.01}, "spin_in_its_sphere_in_HSE06": {"p": -0.001, "d": -0.013}, "isotropic_a_MHz": {"HSE06": -16.8, "DD-PBE0": -16.4, "r²SCAN": -15.9, "PBEsol": -11.8}, "axial_b_MHz": {"HSE06": -0.72, "DD-PBE0": -0.69, "r²SCAN": -0.54, "PBEsol": -0.31}, "principal_values_in_HSE06_MHz": [-18.2, -16.6, -15.5], "axis_of_b_in_HSE06": "-0.56 0.77 0.29"}, {"nucleus": "¹⁷O", "count": 1, "place_Å": "-0.14 0.33 -0.44", "from_the_nearest_atom_with_the_most_spin_Å": 2.85, "neighbours": "1 Nb at 1.89 Å, 1 Hf at 2.21 Å and 1 Lu at 2.21 Å", "spin_on_each_atom": {"HSE06": 0.022, "DD-PBE0": 0.024, "r²SCAN": 0.032, "PBEsol": 0.035}, "spin_in_its_sphere_in_HSE06": {"s": 0.001, "p": 0.021}, "isotropic_a_MHz": {"HSE06": -5.13, "DD-PBE0": -4.96, "r²SCAN": -6.79, "PBEsol": -3.56}, "core's_part_of_a_in_HSE06_MHz": 3.42, "axial_b_MHz": {"HSE06": -4.17, "DD-PBE0": -4.38, "r²SCAN": -5.58, "PBEsol": -5.61}, "principal_values_in_HSE06_MHz": [-13.5, -1.12, -0.79], "axis_of_b_in_HSE06": "-0.31 0.01 0.95", "quadrupole_coupling_eQVzz/h_MHz": {"HSE06": -0.88, "DD-PBE0": -0.84, "r²SCAN": -0.75, "PBEsol": -0.54}, "η_in_HSE06": 0.89}], "agreement_between_methods": {"about": "Each is against HSE06. The overlap is 1 − Σ|s − s′|/Σ(|s| + |s′|) over all atoms, and is 1 where their spins are the same. The counts and the mean are over the shells above that have a principal value of 5 MHz or more in HSE06, and the mean is of the changes' sizes, in the principal value whose axis lies nearest to that of HSE06's largest. DD-PBE0 has nearly HSE06's share of exact exchange in this host, so their agreement is little test.", "DD-PBE0": {"overlap_of_the_atoms'_spins": 0.98, "shells_with_the_same_sign_of_a": "7 of 7", "same_strongest_shell": true, "mean_change_in_the_largest_principal_value_percent": 3}, "r²SCAN": {"overlap_of_the_atoms'_spins": 0.84, "shells_with_the_same_sign_of_a": "7 of 7", "same_strongest_shell": true, "mean_change_in_the_largest_principal_value_percent": 21}, "PBEsol": {"overlap_of_the_atoms'_spins": 0.66, "shells_with_the_same_sign_of_a": "7 of 7", "same_strongest_shell": true, "mean_change_in_the_largest_principal_value_percent": 25}}, "host_crystal": {"space_group": "P2_1/c", "primitive_cell_Å": ["5.1136 0.0000 -0.0068", "0.0000 5.1816 0.0000", "-0.8647 0.0000 5.2237"], "supercell_matrix": [[-1, 2, -1], [1, 2, 1], [2, -1, -1]], "nearest_image_Å": 12.4}, "run_times": ["a rough start in PBEsol or PBEsol+U, an HSE06 relaxation, and the couplings in HSE06 and then in the three other methods, in VASP (144 atoms): 11,318 s on 16 vCPUs (Intel Xeon)."]}